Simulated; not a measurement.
{"formula": "NiP2", "space_group": "C2/c", "property": "lattice thermal conductivity", "of": {"temperature_K": 300}, "method": {"name": "the phonons' Boltzmann equation with three-phonon, four-phonon and isotope scattering, and wave-like tunnelling between branches, on forces from r²SCAN", "program": "The DFT code, phono3py 4.13 and FourPhonon 1.3, with our own scripts for the force constants", "known_error": "In our test of r²SCAN near 300 K on 44 crystals that are bonded in three dimensions, it lay typically 13% above single crystals' measured values and 50% above polycrystals', and one in ten was off by a factor of 2."}, "notes": ["The conductivity is a mean over directions, for the perfect lattice as it is at 0 K, whether or not that survives to this temperature.", "The force constants were fitted to the forces in 244 randomly displaced supercells, with Born charges found by perturbation theory with r²SCAN.", "The strongest bonds set the cubic forces' share, which says little of a loosely held atom.", "The carriers' medians are weighted by the heat that each mode carries, and that of the free path needn't be the product of the other two. These medians follow whichever modes still carry the heat, so more scattering can raise them.", "The carriers' speed along a direction is only its part that way, and the figures that name no direction are of the mean.", "Branches are counted from the lowest at each wavevector.", "The phonons' mesh has 2,178 wavevectors, and a listed mode's share of the heat is that of all its equivalent wavevectors together. The modes nearest Γ also stand for the longer waves that the mesh misses, so their shares, and those of the lowest frequencies, depend on the mesh.", "The grains' walls are taken to scatter every phonon. The values by axis within one grain have the bulk crystal's tunnelling.", "Wavevectors q are in the reciprocal axes of the conventional cell.", "The remaining notes are on the crystal's structure and ground state.", "A real form can lie above another if it is made at high pressure or temperature. DFT can also misrank two forms, as r²SCAN puts rutile above anatase, and hcp Co above bcc."], "caution": "The crystal's structure or ground state is in some doubt; see the notes after the results.", "structure": {"cell": {"a": 6.472, "b": 5.574, "c": 5.596, "beta": 119.16}, "sites": [["Ni", "4c", 0.25, 0.25, 0], ["P", "8f", 0.1953, 0.115, 0.3332]], "relaxed_in": "r²SCAN", "starting_structure": "a measured one from the Crystallography Open Database"}, "values": {"conductivity_W_per_m_K": 45, "conductivity_by_axis_W_per_m_K": {"a": 34, "b": 50, "c": 58}, "principal_conductivities_W_per_m_K": [27, 50, 58], "isotopically_pure_conductivity_W_per_m_K": 47, "conductivity_in_100_nm_grains_W_per_m_K": 20, "conductivity_by_axis_within_one_100_nm_grain_W_per_m_K": {"a": 14, "b": 23, "c": 27}, "frequency_below_which_heat_is_carried_in_100_nm_grains_cm-1": {"50%": 143, "90%": 237}, "percent_of_heat_by_the_lowest_three_branches_in_100_nm_grains": 56, "lattice_thermal_diffusivity_mm2_per_s": 19, "isochoric_heat_capacity_MJ_per_m3_K": 2.33, "heat_carriers": {"median_free_path_nm": 120, "median_speed_km_per_s": 4.0, "median_lifetime_ps": 26, "percent_of_heat_capacity_that_carries_half_the_heat": 1.7}, "heat_carriers_along_the_best_direction": {"median_speed_km_per_s": 3.5, "median_lifetime_ps": 20, "percent_of_heat_capacity_that_carries_half_the_heat": 1.2}, "heat_carriers_along_the_worst_direction": {"median_speed_km_per_s": 2.5, "median_lifetime_ps": 79, "percent_of_heat_capacity_that_carries_half_the_heat": 0.34}, "frequency_below_which_heat_is_carried_cm-1": {"50%": 91, "90%": 195}, "percent_of_heat_by_frequency_cm-1": {"0 to 25": 5, "25 to 50": 19, "50 to 75": 20, "75 to 100": 12, "100 to 125": 10, "125 to 150": 10, "150 to 175": 11, "175 to 200": 6, "200 to 225": 3, "225 to 250": 2, "over 250": 4}, "percent_of_heat_by_branch": {"1": 25, "2": 25, "3": 23, "4": 12, "5": 6, "6": 2, "7 to 18": 6}, "modes_that_carry_the_most_heat": [{"branch": 2, "at": "q = (0, 1/11, 1/11)", "equivalent_wavevectors": 4, "frequency_cm-1": 44, "speed_km_per_s": 5.6, "lifetime_ps": 210, "percent_of_heat": 2.0}, {"branch": 2, "at": "q = (1/9, 1/11, −1/11)", "equivalent_wavevectors": 4, "frequency_cm-1": 46, "speed_km_per_s": 5.6, "lifetime_ps": 190, "percent_of_heat": 1.8}, {"branch": 3, "at": "q = (1/9, 1/11, 0)", "equivalent_wavevectors": 4, "frequency_cm-1": 55, "speed_km_per_s": 7.8, "lifetime_ps": 88, "percent_of_heat": 1.6}, {"branch": 3, "at": "q = (0, 1/11, 0)", "equivalent_wavevectors": 2, "frequency_cm-1": 49, "speed_km_per_s": 8.8, "lifetime_ps": 120, "percent_of_heat": 1.5}, {"branch": 2, "at": "q = (1/9, 0, 0)", "equivalent_wavevectors": 2, "frequency_cm-1": 20, "speed_km_per_s": 3.6, "lifetime_ps": 580, "percent_of_heat": 1.4}, {"branch": 1, "at": "q = (1/9, 0, −1/11)", "equivalent_wavevectors": 2, "frequency_cm-1": 22, "speed_km_per_s": 4.0, "lifetime_ps": 470, "percent_of_heat": 1.4}, {"branch": 3, "at": "q = (0, 0, 1/11)", "equivalent_wavevectors": 2, "frequency_cm-1": 50, "speed_km_per_s": 8.9, "lifetime_ps": 85, "percent_of_heat": 1.2}, {"branch": 3, "at": "q = (1/9, 0, 0)", "equivalent_wavevectors": 2, "frequency_cm-1": 35, "speed_km_per_s": 5.2, "lifetime_ps": 230, "percent_of_heat": 1.1}], "heat_capacity_weighted_anharmonic_linewidth_percent_of_frequency": 0.33, "cubic_forces_at_classical_thermal_displacements_percent_of_harmonic": 14, "four_phonon_percent_of_heat_carrying_phonons_scattering": 9, "tunnelling_percent_of_conductivity": 0}, "ground_state": {"method": "r²SCAN", "program": "dft", "energy_above_hull_meV_per_atom": 20, "magnetic_order": "none"}, "notes_on_the_results": {"notes": ["The direction of the lowest principal value lies 1° from the normal to b and c.", "The conductivity would be 11% higher without four-phonon scattering, and unchanged in the relaxation-time approximation.", "Our own correction for the longest sound waves, which phono3py's mesh samples poorly, gives 10% of the conductivity.", "By the fitted force constants, the lowest optical mode at Γ is 119 cm⁻¹, with 97% of its kinetic energy on Ni; and the lowest mode of the waves that double the cell, at the zone-boundary point q = (1, 0, 0), is 83 cm⁻¹, moving the atoms mostly along b, with 62% of its kinetic energy on Ni and 38% on P.", "A separate calculation of its harmonic spectrum, by frozen waves, found no imaginary mode at its own wavevectors.", "The remaining notes are on the crystal's structure and ground state.", "The crystal lies 20 meV per atom above another structure of this formula, one built by analogy with a form of CoP₂, in space group Pnnm.", "In r²SCAN, a gap as narrow as this crystal's is often half the real one, or less."]}, "run_times": {"this_property": ["Drawing of randomly displaced supercells: 3 s on 4 vCPUs (AMD EPYC).", "r²SCAN single point, 246 runs: from 9 s (18 atoms, 18 k-points) to 24 s (30 atoms, 16 k-points) on 4 vCPUs (AMD EPYC), summing to 64 min.", "r²SCAN single point, 2 runs (30 atoms, 48 k-points): 15 to 18 s each on 16 vCPUs (AMD EPYC).", "r²SCAN DFPT permittivity and Born charges with their ground state (6 atoms, 441 k-points, further k-points of its own for the field's response): 25 s on 16 vCPUs (AMD EPYC).", "phono3py and FourPhonon, phonon Boltzmann transport with three-phonon scattering and randomly sampled four-phonon processes, after a fit of force constants to given forces (6 atoms, 2,178 three-phonon q-points): 12 min on 16 vCPUs (AMD EPYC).", "Together these used 7.7 vCPU-hours."]}}